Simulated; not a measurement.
{"formula": "NbO2F", "space_group": "Ima2", "property": "band gap under pressure", "method": {"name": "r²SCAN, from cells of slightly less and more volume with the shape and atoms relaxed, at 0 K", "program": "dft", "known_error": "In our tests of r²SCAN on nine mostly stiff crystals without moments, the gap's dE/d ln V was on average 1.0 eV from the measured one and its dE/dP 7 meV per GPa, though a soft crystal's error per GPa can be many times that."}, "notes": ["The remaining notes are on the crystal's structure and ground state.", "The gap in r²SCAN is typically 20 to 30% too narrow, by our tests."], "caution": "Some of these results are doubtful; see the notes after them.", "values": {"gap_slope_with_pressure_meV_per_GPa": null, "gap_slope_with_log_volume_eV": null, "least_direct_gap_slope_with_log_volume_eV": null, "hydrostatic_bulk_modulus_GPa": null}, "structure": {"cell": {"a": 5.625, "b": 5.569, "c": 7.643}, "sites": [["Nb", "4b", 0.25, 0.218, 0], ["O", "4a", 0, 0, 0.0402], ["O", "4b", 0.25, 0.1971, 0.7618], ["F", "4a", 0, 0, 0.4856]], "relaxed_in": "r²SCAN", "starting_structure": "a calculated one from the Alexandria database"}, "ground_state": {"method": "r²SCAN", "program": "dft", "energy_above_hull_meV_per_atom": 37, "band_gap_eV": 2.73, "magnetic_order": "none"}, "notes_on_the_results": {"notes": ["Under pressure the structure rearranges, with atoms moving by up to 0.13 Å, so the numbers that follow may be far off, and don't count as results. With 2% less and more volume (steps of 0.02 in ln V), and the shape and atoms relaxed, the pressure changes by +0.58 and −0.49 GPa, which is a bulk modulus of 26.8 GPa. Each 1% of volume changes a by 0.02%, b by 0.45% and c by 0.53%. The r²SCAN gap changes by +101 meV when squeezed and by −137 meV when stretched. Those make no single slope. The squeezed side alone gives a dE/d ln V of −5.04 eV and the stretched side −6.84, and neither counts as a result. The least direct gap changes by +119 meV when squeezed and by −137 meV when stretched. Those make no single slope. The squeezed side alone gives a dE/d ln V of −5.95 eV and the stretched side −6.84, and neither counts as a result.", "Its elastic constants didn't settle whether the structure is mechanically stable, and these results are for it with its symmetry kept.", "The remaining notes are on the crystal's structure and ground state.", "The crystal lies 37 meV per atom above another structure of this formula, one from our own calculations in space group P3_121."]}, "run_times": {"this_property": ["r²SCAN relaxation in a fixed cell, 8 runs (8 atoms, 300 k-points): from 8 s (4 steps) to 15 s (6 steps) on 16 vCPUs (AMD EPYC), summing to 97 s.", "r²SCAN single point with band energies, 3 runs (8 atoms): from 10 s (72 k-points, bands at 45 k-points) to 12 s (4×4×4 k-mesh, bands at 53 k-points) on 4 vCPUs (AMD EPYC), summing to 33 s.", "Together these used 28 vCPU-minutes."]}}